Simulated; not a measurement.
{"formula": "C8H7NO3", "space_group": "Pc", "property": "spin–orbit splittings at the band edges", "method": {"name": "r²SCAN with spin–orbit coupling", "program": "dft", "known_error": "In our tests on 11 semiconductors with no atom heavier than tellurium, r²SCAN's split-off energies were typically 5% under the measured ones (in Carrier and Wei, arXiv:cond-mat/0403409), while its gaps are usually too narrow, and its spin splittings have had only one test against measurement (Sakano et al., arXiv:1205.3005)."}, "notes": ["The bands, and so the gap, were made self-consistent with spin–orbit coupling, with no atom moved.", "Coordinates of k are in the reciprocal axes of the conventional cell.", "The remaining notes are on the crystal's structure and ground state.", "In a crystal of molecules, the gap in r²SCAN+rVV10 was typically 35 to 45% narrower than by G₀W₀ in our tests."], "values": {"r²SCAN_gap_without_the_coupling_eV": 3.33, "r²SCAN_gap_with_the_coupling_eV": 3.33, "valence_top_at": "zone-boundary point k = (0.5, 0, 0)", "conduction_bottom_at": "zone-boundary point k = (0.5, 0, 0)", "valence_spin_splitting_meV": 0, "valence_spin_splitting_coefficient_α_eV_Å": "under 0.05", "conduction_spin_splitting_meV": 0, "conduction_spin_splitting_coefficient_α_eV_Å": "under 0.05"}, "structure": {"cell": {"a": 8.115, "b": 3.671, "c": 11.431, "beta": 89.7}, "sites": [["C", "2a", 0, 0.0373, 0], ["C", "2a", 0.1656, 0.1531, 0.0368], ["C", "2a", 0.2172, 0.0759, 0.1503], ["C", "2a", 0.2745, 0.3252, 0.9594], ["C", "2a", 0.375, 0.1617, 0.1866], ["C", "2a", 0.4326, 0.4101, 0.9942], ["C", "2a", 0.4841, 0.3278, 0.1078], ["C", "2a", 0.7363, 0.3211, 0.2283], ["H", "2a", 0.132, 0.0559, 0.7101], ["H", "2a", 0.2348, 0.3911, 0.8715], ["H", "2a", 0.4148, 0.0969, 0.2742], ["H", "2a", 0.5176, 0.4576, 0.4342], ["H", "2a", 0.7085, 0.4144, 0.5792], ["H", "2a", 0.8613, 0.4331, 0.2247], ["H", "2a", 0.8487, -0.0305, 0.3713], ["O", "2a", 0.69, 0.1196, 0.309], ["O", "2a", 0.9075, 0.1413, 0.563], ["O", "2a", 0.96, 0.1365, 0.8926], ["N", "2a", 0.6451, 0.4254, 0.1368]], "relaxed_in": "r²SCAN+rVV10", "starting_structure": "a measured one from the Crystallography Open Database"}, "ground_state": {"method": "r²SCAN+rVV10", "program": "dft", "energy_above_hull_meV_per_atom": 175, "magnetic_order": "none"}, "notes_on_the_results": {"notes": ["Without the coupling, neither edge is a threefold level that lies clear of the other bands, so no split-off energy is given.", "Spins at the valence edge: the band's two branches lie within 1 meV of each other. Near the zone-boundary point k = (0.5, 0, 0) they have no splitting that is linear in k, or one with a coefficient under 0.05 eV Å.", "Spins at the conduction edge: the band's two branches lie within 1 meV of each other. Near the zone-boundary point k = (0.5, 0, 0) they have no splitting that is linear in k, or one with a coefficient under 0.05 eV Å.", "The remaining notes are on the crystal's structure and ground state.", "Its volume ends 7% smaller than in the measured structure from which it began. The calculation leaves out thermal and zero-point expansion."]}, "run_times": {"this_property": ["r²SCAN single point (38 atoms, 24 k-points): 14 s on 4 vCPUs (Intel Xeon).", "r²SCAN single point (38 atoms, 120 k-points): 12 s on 16 vCPUs (AMD EPYC).", "r²SCAN single point with band energies, 3 runs (38 atoms, 24 k-points): from 5 s (bands at 17 k-points) to 14 s (bands at 86 k-points) on 16 vCPUs (AMD EPYC), summing to 28 s.", "r²SCAN+SOC single point with band energies (38 atoms, 24 k-points, with a search for the band edges over many further k-points): 55 s on 16 vCPUs (AMD EPYC).", "Together these used 26 vCPU-minutes."]}}